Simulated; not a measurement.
{"material": "amorphous Co₇₀B₁₅Fe₁₀Zr₅", "nominal_atomic_percent": {"B": 15.0, "Co": 70.0, "Fe": 10.0, "Zr": 5.0}, "how_its_cells_were_made": "The learned potential PET-OMat-S 1.0 cooled 4 melts of about 100 atoms (starting temperature 2600 to 3200 K) at 70 to 88 K/ps, with its pressure corrected to DFT's, to 45% of their starting temperature, and then to 300 K in a few ps. VASP, in r²SCAN at one k-point, with collinear spin from a ferromagnetic start, then relaxed each glass's atoms and volume at 0 K. So fast a quench leaves more disorder than a real glass has, and the composition may really crystallise or unmix.", "cell": "Number 3 of 4. One cell's values scatter about the glass's.", "atoms_in_the_cell": {"B": 15, "Co": 69, "Fe": 10, "Zr": 5}, "structure": {"method": "A learned potential's quench, relaxed in r²SCAN by VASP.", "cubic_cell_side_angstrom": 10.198, "positions_angstrom": {"B": [[6.72, 9.21, 1.03], [4.39, 4.47, 4.42], [9.59, 6.86, 4.35], [1.68, 4.59, 2.43], [1.08, 5.23, 6.55], [4.68, 7.54, 9.17], [3.1, 0.28, 8.8], [4.55, 7.12, 2.79], [1.65, 8.78, 6.18], [0.91, 0.05, 5.5], [2.17, 3.25, 9.84], [10.06, 1.59, 0.68], [1.05, 2.54, 8.09], [3.17, 9.75, 2.07], [7.89, 6.3, 9.46]], "Co": [[5.7, 9.31, 5.79], [8.41, 2.71, 5.09], [1.75, 0.48, 7.31], [4.05, 6.08, 7.74], [7.43, 1.71, 3.17], [1.57, 2.75, 1.62], [9.67, 9.59, 7.21], [6.95, 9.95, 7.65], [2.8, 6.9, 9.51], [8.1, 4.23, 9.29], [4.57, 9.07, 3.46], [9.76, 6.55, 6.33], [4.75, 6.12, 0.88], [5.69, 0.35, 2.1], [5.12, 2.81, 2.98], [9.93, 8.56, 2.69], [1.91, 9.31, 3.89], [5.73, 5.55, 6.05], [1.19, 8.63, 8.47], [6.41, 7.53, 2.13], [4.58, 0.77, 7.39], [1.41, 1.64, 4.21], [1.38, 6.99, 4.72], [4.01, 4.24, 9.53], [2.57, 9.32, 0.13], [8.33, 6.38, 2.96], [10.16, 9.62, 10.17], [9.64, 4.73, 1.44], [6.72, 1.24, 0.27], [9.64, 0.46, 3.85], [2.97, 5.01, 5.74], [1.43, 1.29, 9.68], [0.89, 7.63, 0.62], [1.93, 6.91, 7.12], [3.71, 4.11, 1.64], [6.23, 3.54, 4.86], [8.67, 7.67, 0.87], [7.72, 4.03, 2.96], [0.16, 3.44, 9.75], [4.65, 3.78, 7.14], [3.51, 8.73, 7.77], [6.38, 1.73, 6.43], [8.27, 2.77, 0.91], [1.16, 0.34, 1.89], [8.62, 0.25, 1.63], [7.94, 5.38, 5.09], [10.17, 1.73, 6.14], [5.85, 2.55, 8.78], [9.9, 8.68, 5.06], [3.1, 5.77, 3.31], [2.74, 3.44, 3.74], [2.1, 4.55, 8.17], [8.54, 7.93, 8.38], [6.5, 7.62, 9.94], [1.84, 5.15, 0.55], [0.63, 6.35, 2.54], [4.06, 2.42, 5.34], [9.83, 3.94, 7.17], [9.74, 2.41, 2.66], [6.31, 7.3, 4.44], [3.42, 1.14, 3.21], [5.64, 0.9, 4.39], [3.14, 2.3, 8.25], [7.3, 5.55, 1.03], [4.55, 8.49, 1.02], [2.59, 7.79, 2.25], [7.8, 5.94, 7.43], [5.7, 5.33, 3.1], [5.96, 7.68, 7.53]], "Fe": [[5.97, 3.64, 0.89], [7.92, 9.65, 9.65], [7.28, 3.76, 7.06], [5.25, 9.72, 9.33], [5.97, 5.32, 8.92], [8.08, 0.33, 5.57], [7.48, 9.19, 3.49], [7.82, 8.02, 6.0], [3.33, 0.1, 5.47], [1.92, 3.01, 6.23]], "Zr": [[3.85, 7.44, 5.32], [0.05, 6.03, 8.94], [3.86, 1.59, 0.59], [0.22, 4.42, 4.39], [8.84, 1.69, 8.46]]}}, "density": {"method": "The volume that VASP's r²SCAN gave after the learned potential's quench.", "known_error": "Against 31 measured amorphous metals it was 3% high on average, and its root-mean-square error in a change was 9%.", "g_per_cm3": 8.21}}